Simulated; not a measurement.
{"formula": "Y3AlC3", "space_group": "Pmma", "property": "surface energy and work function", "of": {"face": "(2 1 0)", "termination": "Y3AlC3, with Y3AlC3 at 2.50 Å beneath it as cut"}, "method": {"name": "r²SCAN+rVV10 on a slab", "program": "dft", "known_error": "In our r²SCAN tests, work functions were 0.2 eV too low on average and up to 0.7 (37 faces of 16 crystals), and five elements' mean surface energies within 21% of measurement; compounds' are untested."}, "notes": ["The surface stress is rough: in our test on one face of a metal, it went from 0.8 to 1.9 N/m with the mesh and the thickness.", "Layers, chains or molecules can stay where the learned potential left them, with forces under the limit, so the outer atoms' moves are unsure.", "The cut breaks 12.0 Y–C (2.46 to 2.69 Å) bonds per nm², for the two new faces together.", "The slab is bare and stoichiometric. A learned potential (PET-OMat) chose its cut and starting positions, from which r²SCAN+rVV10 relaxed it. A reconstruction may have been missed, and no other thickness was tried."], "values": {"surface_energy_J_per_m2": 1.24, "work_function_eV": 2.91, "tensile_surface_stress_averaged_over_directions_N_per_m": 1.0, "outer_atoms_move_out_from_slab_middle_A": {"Y": -0.06, "C": {"least": -0.09, "greatest": 0.12}, "Al": -0.1}}, "structure": {"cell": {"a": 7.03, "b": 3.566, "c": 9.96}, "sites": [["Y", "2e", 0.25, 0, 0.0426], ["Y", "4j", 0.0089, 0.5, 0.3013], ["Al", "2e", 0.25, 0, 0.4934], ["C", "2e", 0.25, 0, 0.2915], ["C", "4j", 0.0087, 0.5, 0.9343]], "relaxed_in": "r²SCAN+rVV10", "starting_structure": "a calculated one from the Materials Project", "slab": {"atoms": 70, "thickness_A": 12.5, "surface_cell": {"a": 9.96, "b": 10.01, "gamma": 90.0}}}, "ground_state": {"method": "r²SCAN+rVV10", "program": "dft", "energy_above_hull_meV_per_atom": 0, "magnetic_order": "none"}, "run_times": {"this_property": ["The learned potential PET-OMat, first guess at the structure, which DFT may not use (14 atoms): 9 s on 4 vCPUs (Intel Xeon).", "The learned potential PET-OMat, screening and relaxations of candidate slabs, 4 runs: from 72 s (at most 112 atoms, 1 face) to 7.0 min (at most 112 atoms, 14 faces) on 16 vCPUs, summing to 11 min.", "r²SCAN+rVV10 relaxation in a fixed cell, 4 runs (cell with vacuum): from 38 s (28 atoms, 66 k-points, 5 steps) to 66 s (70 atoms, 16 k-points, 7 steps) on 16 vCPUs (AMD EPYC), summing to 3.5 min.", "r²SCAN+rVV10 single point, 5 runs: from 19 s (14 atoms, 896 k-points) to 84 s (70 atoms, 36 k-points, cell with vacuum) on 16 vCPUs (AMD EPYC), summing to 3.9 min.", "r²SCAN+rVV10 single point (14 atoms, 936 k-points): 72 s on 4 vCPUs (AMD EPYC).", "r²SCAN+rVV10 single point (14 atoms, 960 k-points): 3 s on one H100 GPU.", "Together these used 5.1 vCPU-hours and 3 s of an H100.", "These runs were for 4 cuts of its faces together."]}}